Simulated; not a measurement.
{"formula": "MgBeTe2", "space_group": "Pmn2_1", "property": "electric field gradients and quadrupole couplings", "method": {"name": "r²SCAN+rVV10", "program": "dft", "known_error": "In our tests on 74 crystals, 83 quadrupole couplings of various elements lay typically 10% from the measured ones, and within 25% four times in five, though small ones can be far off."}, "notes": ["The gradients are for atoms at rest. Vzz is the tensor's principal value of largest size. A coupling is the size of eQVzz/h, for the isotope's tabulated quadrupole moment Q (Stone, IAEA, INDC(NDS)-0833, 2021). A site's number counts its element's sites in the structure's order.", "Spin–orbit coupling is left out, which can move the gradients at and beside Te. In our tests it moved some heavy elements' by next to nothing, and Bi's in Bi₂Se₃ by over half.", "The remaining notes are on the crystal's structure and ground state.", "The gap in r²SCAN+rVV10 is typically 20 to 30% too narrow, by our tests.", "With spin–orbit coupling a gap in r²SCAN+rVV10 is usually too narrow, so it needn't be nearer the real one than the gap without."], "caution": "Some of these results are doubtful; see the notes after them.", "structure": {"cell": {"a": 4.21, "b": 8.663, "c": 6.021}, "sites": [["Mg", "2a", 0, 0.1397, 0], ["Be", "2a", 0, 0.6099, 0.0027], ["Te", "2a", 0, 0.3987, 0.2755], ["Te", "2a", 0, 0.8535, 0.2079]], "relaxed_in": "r²SCAN+rVV10", "starting_structure": "a calculated one from the Alexandria database"}, "values": {"sites": {"Mg": {"Vzz_1e21_V_per_m2": -0.27, "asymmetry": 0.24, "Vzz_axis": "at 61° to its shortest bond (to Te)", "isotope": "25Mg", "quadrupole_coupling_size_MHz": 1.29, "highest_NQR_line_MHz": 0.383}, "Be": {"Vzz_1e21_V_per_m2": -0.063, "asymmetry": 0.0, "isotope": "9Be", "quadrupole_coupling_size_MHz": 0.08, "highest_NQR_line_MHz": 0.04}, "Te1": {"Vzz_1e21_V_per_m2": -8.49, "asymmetry": 0.57}, "Te2": {"Vzz_1e21_V_per_m2": -11.0, "asymmetry": 0.92}}}, "ground_state": {"method": "r²SCAN+rVV10", "program": "dft", "energy_above_hull_meV_per_atom": 49, "magnetic_order": "none"}, "notes_on_the_results": {"notes": ["Where the asymmetry is near 1, Vzz's sign and axis say little."]}, "run_times": {"this_property": ["r²SCAN+rVV10 single point with electric field gradients (8 atoms, 180 k-points): 16 s on 4 vCPUs (AMD EPYC)."]}}